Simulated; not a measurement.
{"formula": "Rb5Li6B11O22", "space_group": "C2", "property": "relaxed structure and ground state", "method": {"name": "BEEF-vdW", "program": "VASP 6.6.1", "in_general": "The crystal is relaxed with density functional theory in VASP, a plane-wave PAW code, using BEEF-vdW, a nonlocal van der Waals functional that was trained on molecules, solids and surfaces, with spin. DFT starts from a learned potential's guess (PET-MAD or PET-OMat) where that lies near the starting structure, and from the starting structure too where the guess goes far. A few collinear magnetic orders are tried wherever a moment survives, and the relaxation keeps the starting symmetry unless such an order lowers it. All this is at 0 K, for perfectly ordered crystals, without zero-point energy, spin–orbit coupling or a Hubbard U. VASP gives the energies, forces and stresses, and our own optimiser moves the atoms and the cell, with the stress corrected for the finite cutoff."}, "values": {"volume_Å3_per_atom": 12.98, "density_g_per_cm3": 2.73, "formation_energy_eV_per_atom": -2.355, "band_gap_eV": 4.34, "least_direct_gap_eV": 4.49, "magnetic_order": "none"}, "structure": {"cell": {"a": 11.871, "b": 7.15, "c": 14.123, "beta": 107.66}, "sites": [["Rb", "2a", 0, 0, 0], ["Rb", "4c", 0.1744, 0.1664, 0.7852], ["Rb", "4c", 0.1988, 0.369, 0.4125], ["Li", "4c", 0.0851, 0.5388, 0.5926], ["Li", "4c", 0.2039, 0.3338, 0.0462], ["Li", "4c", 0.2294, 0.693, 0.7656], ["B", "2b", 0, 0.1597, 0.5], ["B", "4c", 0.0058, 0.8636, 0.4107], ["B", "4c", 0.0158, 0.7286, 0.7624], ["B", "4c", 0.047, 0.4374, 0.1633], ["B", "4c", 0.147, 0.5815, 0.9243], ["B", "4c", 0.1534, 0.9223, 0.3189], ["O", "2b", 0, 0.3486, 0.5], ["O", "2b", 0, 0.758, 0.5], ["O", "4c", 0.0436, 0.0564, 0.5884], ["O", "4c", 0.0482, 0.546, 0.2456], ["O", "4c", 0.0629, 0.4367, 0.9157], ["O", "4c", 0.0637, 0.758, 0.6787], ["O", "4c", 0.0652, 0.879, 0.2293], ["O", "4c", 0.1222, 0.7254, 0.8541], ["O", "4c", 0.1298, 0.8821, 0.4081], ["O", "4c", 0.1385, 0.3348, 0.1579], ["O", "4c", 0.2428, 0.4983, 0.6804], ["O", "4c", 0.2511, 0.0788, 0.0021]], "relaxed_in": "BEEF-vdW", "starting_structure": "a measured one from the Crystallography Open Database", "before_relaxation": {"space_group": "C2", "cell": {"a": 11.625, "b": 7.101, "c": 13.744, "beta": 106.87}, "sites": [["Rb", "2a", 0, 0, 0], ["Rb", "4c", 0.1758, 0.1466, 0.7871], ["Rb", "4c", 0.2034, 0.3501, 0.4114], ["Li", "4c", 0.0799, 0.5226, 0.5963], ["Li", "4c", 0.2077, 0.3151, 0.0458], ["Li", "4c", 0.2266, 0.6755, 0.7673], ["B", "2b", 0, 0.1541, 0.5], ["B", "4c", 0.0058, 0.8561, 0.4099], ["B", "4c", 0.0134, 0.7168, 0.7655], ["B", "4c", 0.048, 0.4195, 0.1646], ["B", "4c", 0.1471, 0.5635, 0.9269], ["B", "4c", 0.1573, 0.9113, 0.3168], ["O", "2b", 0, 0.3392, 0.5], ["O", "2b", 0, 0.7504, 0.5], ["O", "4c", 0.0457, 0.0479, 0.5894], ["O", "4c", 0.0498, 0.5354, 0.2453], ["O", "4c", 0.0629, 0.416, 0.9139], ["O", "4c", 0.0642, 0.7543, 0.6813], ["O", "4c", 0.0698, 0.8657, 0.225], ["O", "4c", 0.1184, 0.7156, 0.8587], ["O", "4c", 0.1306, 0.8768, 0.4061], ["O", "4c", 0.14, 0.3174, 0.1591], ["O", "4c", 0.2362, 0.4804, 0.6836], ["O", "4c", 0.2495, 0.0596, 0.0011]]}}, "measured": ["Measured at 153 K: a = 11.625 Å, b = 7.101 Å, c = 13.744 Å and β = 106.87° (Yang et al., Crystal Growth & Design, 2011; COD 4500907). The relaxed volume is 5.2% larger. In the measured cell, the relaxed fractional coordinates put every atom within 0.11 Å of its measured place."], "notes_on_the_results": {"notes": ["Relaxed Rb₅Li₆B₁₁O₂₂: space group C2, 44 atoms in the primitive cell, 12.98 Å³ per atom, 2.73 g/cm³", "Neighbours: Rb1 has 10 O at 3.03 to 3.50 Å and 2 Li at 3.32 Å. Rb2 has 10 O at 2.85 to 3.55 Å and 2 Li at 3.36 and 3.47 Å [1 more O at 3.72 Å]. Rb3 has 12 O at 2.73 to 3.77 Å and 4 Li at 3.15 to 3.56 Å [3 more O at 4.08 to 4.16 Å]. Li1 has 4 O at 1.93 to 2.09 Å [LiO₄, with angles of 71 to 143°]. Li2 has 5 O at 1.96 to 2.25 Å. Li3 has 4 O at 1.88 to 2.05 Å [LiO₄, with angles of 71 to 134°]. B1, B4, B5 and B6 have 3 O at 1.33 to 1.44 Å. B2 and B3 have 4 O at 1.47 to 1.51 Å. O1, O11 and O12 have 1 B at 1.34 to 1.35 Å, 2 Li at 1.88 to 2.06 Å and 2 Rb at 2.98 to 3.13 Å. O2 and O6 have 2 B at 1.47 to 1.49 Å (119 to 120° apart) and 2 Li at 2.03 to 2.09 Å. O3 and O4 have 2 B at 1.39 to 1.50 Å (117 to 123° apart) and 2 Rb (1 at 2.79 to 2.85 and 1 at 3.34 to 3.55 Å). O5 has 2 B at 1.42 and 1.44 Å (121° apart), 1 Li at 2.21 Å and 2 Rb at 3.22 and 3.50 Å. O7 has 2 B at 1.41 and 1.47 Å (115° apart) and 3 Rb (1 at 3.21, 1 at 3.46 and 1 at 3.51 Å). O8 has 2 B at 1.40 and 1.51 Å (124° apart), 2 Li at 2.05 and 2.25 Å and 2 Rb at 3.41 and 3.47 Å. O9 has 2 B at 1.40 and 1.49 Å (121° apart) and 3 Rb (1 at 2.73, 1 at 3.57 and 1 at 3.76 Å). O10 has 1 B at 1.33 Å, 2 Li at 1.90 and 1.96 Å and 2 Rb at 3.18 and 3.34 Å. The shortest Li–B distance is 2.42 Å, Li–Li 2.73 Å and Rb–B 3.33 Å.", "Formation energy: −2.355 eV per atom, from bcc Rb (space group Im-3m), bcc Li (space group Im-3m), α-rhombohedral B (space group R-3m) and O₂ molecules.", "Magnetism: no moments survive from a start with parallel spins.", "Band gap (BEEF-vdW): 4.34 eV, indirect, from a point near k = (0, 0.67, 0) to Γ. The least direct gap is 4.49 eV, at Γ. Here k is in the reciprocal axes of the conventional cell."]}, "run_times": {"this_calculation": ["The learned potential PET-MAD, first guess at the structure, which DFT may not use (44 atoms): 37 s on 4 vCPUs (Intel Xeon).", "VASP, BEEF-vdW single point, 2 runs (44 atoms): 9.3 min (42 k-points) and 22 min (15 k-points, spin-polarised, light settings) on 32 vCPUs (AMD EPYC).", "The learned potential PET-OMat, finite-difference Hessian to precondition DFT's relaxation (44 atoms): 25 s on 4 vCPUs (AMD EPYC).", "VASP, BEEF-vdW relaxation (44 atoms, 15 k-points, 5 steps): 38 min on 32 vCPUs (AMD EPYC).", "VASP, BEEF-vdW single point with band energies (44 atoms, 24 k-points, bands at 68 k-points): 14 min on 32 vCPUs (AMD EPYC).", "Together these used 45 vCPU-hours."]}}